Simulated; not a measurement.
{"formula": "Cs2Li2HfSe4", "space_group": "C222", "property": "band gap", "method": {"name": "HSE06, without phonons or spin–orbit coupling, but for the values that name the coupling", "program": "dft", "known_error": "In our tests on 150 semiconductors to which it gave 1 to 4 eV, HSE06 missed the measured gap by 0.3 eV on average, and was up to about 1 eV too narrow in ionic ones."}, "notes": ["The change that spin–orbit coupling makes to the gap is from HSE06 made self-consistent with it.", "Coordinates of k are in the reciprocal axes of the conventional cell."], "structure": {"cell": {"a": 6.3, "b": 14.085, "c": 6.292}, "sites": [["Cs", "4k", 0.25, 0.25, 0.269], ["Li", "2a", 0, 0, 0], ["Li", "2c", 0.5, 0, 0.5], ["Hf", "2b", 0, 0.5, 0], ["Se", "8l", 0.2341, 0.4021, 0.767]], "relaxed_in": "r²SCAN+rVV10", "starting_structure": "a calculated one, made by putting other elements into a structure from the Materials Project or the Crystallography Open Database and relaxing it with the learned potential PET-OMat"}, "values": {"band_gap_eV": 3.41, "gap_type": "indirect", "valence_top_at": "zone-boundary point k = (0, 0, 0.5)", "conduction_bottom_at": "zone-boundary point k = (0, 1, 0)", "least_direct_gap_eV": 3.74, "least_direct_gap_at": "zone-boundary point k = (0, 0, 0.5)", "band_gap_with_spin_orbit_eV": 3.39, "least_direct_gap_with_spin_orbit_eV": 3.72}, "ground_state": {"method": "r²SCAN+rVV10", "program": "dft", "energy_above_hull_meV_per_atom": 16, "band_gap_eV": 2.94, "band_gap_with_spin_orbit_eV": 2.92, "magnetic_order": "none"}, "run_times": {"this_property": ["HSE06 single point with band energies (9 atoms, 36 k-points, bands at 5 k-points): 33 s on 16 vCPUs (AMD EPYC).", "HSE06 single point with band energies (9 atoms, 3×3×3 k-mesh, bands at 2 k-points): 16 s on 16 vCPUs (AMD EPYC).", "HSE06+SOC single point with band energies (9 atoms, 3×3×3 k-mesh, bands at 2 k-points): 93 s on 16 vCPUs (AMD EPYC).", "Together these used 38 vCPU-minutes."]}}